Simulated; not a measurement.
{"formula": "RuSbTe", "space_group": "P2_1/c", "property": "point defect", "of": {"defect": "N on Te's site"}, "method": {"name": "HSE06 supercell at one k-point, with the atoms held where r²SCAN left them after a search in PBEsol, and corrected for its size", "program": "VASP 6.6.1, with our DFT code for the band gap and the permittivities, and pydefect 0.10.1 for the correction", "known_error": "Only two deep acceptors' levels were checked, which were 0.06 and 0.13 eV deeper than measured."}, "notes": ["Charges from +3 to −1 were calculated, in a supercell of 48 atoms whose images lie 9.8 Å apart. There, at one mean-value k-point, away from Γ, VASP relaxed 16 defect structures with PBEsol, and then, with r²SCAN, the best at each charge that the defect held. A relaxation stops, often at its first step in the second functional, once it is predicted to gain under 4 meV more in the first or 8 meV in the second, and that gain is counted. One that runs out of steps may have up to 50 meV left. The size correction (after Kumagai and Oba) uses a static permittivity of 30 to 31 by axis.", "VASP then ran HSE06 on three of the defect's structures and on the perfect cell, with the atoms held. Those are the states that were stable in r²SCAN or might become so, and the hybrid hasn't tested any other charge. The valence-band top is the perfect cell's highest level, moved by r²SCAN's step from its k-point to the true top, and the gap of 1.1 eV is HSE06's by our DFT code. These values leave out spin–orbit coupling, which hardly changes the ground state's gap.", "Only the nearest neighbours are listed, so longer bonds may be left out."], "caution": "Some of these results are doubtful; see the notes after them.", "structure": {"cell": {"a": 6.648, "b": 6.565, "c": 6.712, "beta": 113.97}, "sites": [["Ru", "4e", 0.2233, 0.0003, 0.2062], ["Sb", "4e", 0.3591, 0.1396, 0.618], ["Te", "4e", 0.1538, 0.635, 0.3201]], "relaxed_in": "r²SCAN", "starting_structure": "a calculated one from the Materials Project"}, "values": {"host_band_gap_eV": 1.07}, "ground_state": {"method": "r²SCAN", "program": "our DFT code", "energy_above_hull_meV_per_atom": 18, "magnetic_order": "none"}, "notes_on_the_results": {"notes": ["As the Fermi level rises through the gap, the defect's charge seems to go from +3 to +1, then −1. (+3/+1) isn't settled: at a charge of +2, its electron might trap itself in so polar a crystal, and no distortion that would trap it was calculated. Whatever that state's energy, the charges +3 and +1 cross 0.35 eV above the valence-band top and 0.72 eV below the conduction-band bottom. The charge of +1 may not be stable at all, since the state at a charge of +2 may lie lower. (+1/−1) isn't settled: at a charge of 0, not every starting structure settled in the search for a distortion that traps its electron. Whatever that state's energy, the charges +1 and −1 cross 0.73 eV above the valence-band top and 0.34 eV below the conduction-band bottom, so the donor level is at least that deep. The charge of −1 may not be stable at all, since the state at a charge of 0 may lie lower.", "Counting from the valence-band top, the study from r²SCAN's energies, in the same gap, has (+3/+1) unsettled at 0.38 eV; (+1/−1) unsettled at 0.68 eV.", "At a charge of −1, it has 2 Ru at 2.05 Å and 1 Sb at 2.59 Å, where Te had 3 Ru at 2.60 Å and 1 Sb at 2.91 Å (of which 1 Ru is now 3.09 Å away), and lies 0.5 Å off the site. At a charge of +1, it has 2 Ru at 1.91 Å and 1 Sb at 2.96 Å, where Te had 3 Ru at 2.60 Å and 1 Sb at 2.91 Å (of which 1 Ru is now 3.45 Å away), and lies 0.8 Å off the site. At a charge of +3, it has 2 Ru at 1.79 to 1.84 Å, where Te had 3 Ru at 2.60 Å and 1 Sb at 2.91 Å (of which 1 Ru is now 3.37 Å away and 1 Sb is now 3.63 Å away), and lies 0.9 Å off the site.", "At a charge of +3, HSE06 leaves a force of 0.8 eV/Å, net of any in the perfect cell, on an atom, so that state might gain up to some tenths of an eV by relaxing.", "Not every starting structure settled in the search for a distortion that traps an electron at a charge of +1, so a lower state at a charge of 0 may have been missed.", "The remaining notes are on the crystal's structure and ground state.", "The crystal lies 18 meV per atom above another structure of this formula, one from our own calculations in space group P2_1/c too but with its atoms arranged differently.", "Without spin–orbit coupling, a narrow gap in r²SCAN of a compound of Sb, Te, Hg or Tl can be too wide as well as too narrow."]}, "run_times": {"this_property": ["Our DFT code, r²SCAN single point (12 atoms, 32 k-points): 10 s on 4 vCPUs (AMD EPYC).", "Our DFT code, HSE06 single point with band energies (12 atoms, 64 k-points, bands at 4 k-points): 3.8 min on 16 vCPUs (AMD EPYC).", "Our DFT code, HSE06 single point (12 atoms, 64 k-points): 2.6 min on 16 vCPUs (AMD EPYC).", "Our DFT code, r²SCAN single point with band energies (12 atoms, 72 k-points, bands at 4 k-points): 14 s on 4 vCPUs (AMD EPYC).", "Our DFT code, r²SCAN DFPT Γ-point phonons, permittivity and Born charges with their ground state (12 atoms, 96 k-points, further k-points of its own for the field's response): 2.8 min on 16 vCPUs (AMD EPYC).", "pydefect, finite-size charge corrections, 20 runs: 2 to 3 s each on 4 vCPUs, summing to 45 s.", "Its runs, timed or not, include those on the perfect crystal, and the semilocal search for the defect's structures."]}}